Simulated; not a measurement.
{"formula": "RbNaAl2Si2", "space_group": "P4mm", "property": "orbital make-up of the electronic states", "method": {"name": "r²SCAN, with Löwdin's projections of the states", "program": "our DFT code", "known_error": "In our tests on 61 crystals, our DFT code and VASP agreed within 0.05 eV on a centre and 1 point on a share nine times in ten, but another choice of orbitals often changes a share by 10 to 60% of itself, and typically moves a centre by 0.1 eV, or by 0.3 for an early metal's d and 0.7 for a metal's p."}, "notes": ["Our DFT code projects the states on free atoms' orbitals, made orthogonal by Löwdin's method, and our own script averages over energy, so counts and shares are approximate.", "A shell's centre is the mean energy of the middle 80% of its filled states, over all its element's atoms, and its marks are the means around their 10% and 90% points. Its count includes its share of the bonds, so a formally empty shell has one too.", "Energies are from the Fermi level, and states are counted down to −17 eV. A shell may have gaps between its marks, so its centre is a mean and needn't be a level. Weight in a distant band can pull a mark far out, and the centre too.", "Densities of states are of both spins, and are converged to about 5%, except beside narrow peaks and in dips. Those at the Fermi level are averaged over about 0.1 eV, so beside a steep edge they take in its tail.", "The empty d shell of Rb isn't projected on, though those of Ca, Sr and Ba are. So the other atoms' figures take in part of that weight, and can read up to about a fifth higher than they would beside one of those three.", "The rest of the states lies in shells that aren't named, such as most elements' outer s, or in no orbital, as between the atoms. Most metals' empty p shells aren't projected on, so their neighbours' counts and shares take in part of that weight.", "These states are calculated without spin–orbit coupling, which would split Rb 4p."], "structure": {"cell": {"a": 4.167, "c": 8.692}, "sites": [["Rb", "1a", 0, 0, 0], ["Na", "1b", 0.5, 0.5, 0.3405], ["Al", "2c", 0.5, 0, 0.6226], ["Si", "1a", 0, 0, 0.4444], ["Si", "1b", 0.5, 0.5, 0.7919]], "relaxed_in": "r²SCAN", "starting_structure": "a calculated one from the Open Quantum Materials Database"}, "values": {"filled_shells": {"Rb 4p": {"electrons_per_atom": 6.0, "centre_eV": -12.57, "lower_mark_eV": -12.7, "upper_mark_eV": -12.4}, "Al 3p": {"electrons_per_atom": 2.0, "centre_eV": -4.69, "lower_mark_eV": -9.1, "upper_mark_eV": -1.4}, "Si 3p": {"electrons_per_atom": 3.4, "centre_eV": -2.39, "lower_mark_eV": -5.5, "upper_mark_eV": -0.7}}, "states_at_the_fermi_level_per_eV_per_atom": 0.16, "mean_states_per_eV_per_atom_in_ranges_from_the_fermi_level": {"−1.5 to 0 eV": 0.35, "−0.3 to 0 eV": 0.16, "0 to 0.3 eV": 0.07, "0 to 1.5 eV": 0.26}, "shares_at_the_fermi_level_percent": {"Si 3p": 65, "Al 3p": 8, "the rest": 27}, "states_at_the_fermi_level_per_eV_per_atom_of_its_element": {"Al 3p": 0.038, "Si 3p": 0.31}}, "ground_state": {"method": "r²SCAN", "program": "our DFT code", "energy_above_hull_meV_per_atom": 14, "magnetic_order": "none"}, "notes_on_the_results": {"notes": ["Within 1.5 eV of the Fermi level the density of states, per eV and atom and averaged over about 0.1 eV, is highest (0.65) at +1.15 eV. Within 1.5 eV of the Fermi level it is lowest (0.053) at +0.25 eV."]}, "run_times": {"this_property": ["Our DFT code, r²SCAN single point with density of states (6 atoms, 324 k-points, 2,048-point k-mesh for the density of states): 43 s on 4 vCPUs (Intel Xeon)."]}}